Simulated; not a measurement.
{"formula": "CsLiHfS3", "space_group": "Cmcm", "property": "refractive index and optical absorption", "method": {"name": "r²SCAN by independent particles, moved to HSE06's gap, without excitons, local fields, phonons or spin–orbit coupling", "program": "dft", "known_error": "In our tests on 54 crystals with direct gaps over 1.2 eV, it missed the refractive index measured below the gap by 3% on average, while Abbe numbers were about a quarter too high, and absorption near the edge was often only half the measured."}, "notes": ["The onsets share the error of HSE06's gap. In our tests on 150 semiconductors to which it gave 1 to 4 eV, HSE06 missed the measured gap by 0.3 eV on average, and was up to about 1 eV too narrow in ionic ones.", "The remaining notes are on the crystal's structure and ground state.", "The gap in r²SCAN is typically 20 to 30% too narrow, by our tests."], "structure": {"cell": {"a": 3.809, "b": 15.281, "c": 10.012}, "sites": [["Cs", "4c", 0, 0.2626, 0.25], ["Li", "4c", 0, 0.5424, 0.25], ["Hf", "4a", 0, 0, 0], ["S", "4c", 0, 0.9558, 0.25], ["S", "8f", 0, 0.3899, 0.542]], "relaxed_in": "r²SCAN", "starting_structure": "a calculated one, made by putting other elements into a structure from the Materials Project or the Crystallography Open Database and relaxing it with the learned potential PET-OMat"}, "values": {"refractive_index_at_long_wavelengths": 2.32, "electronic_permittivity": 5.4, "refractive_index_at_589_nm": 2.5, "refractive_index_at_589_nm_by_polarisation": {"along a": 2.64, "along b": 2.3, "along c": 2.55}, "birefringence_at_long_wavelengths": 0.214, "birefringence_at_589_nm": 0.34, "abbe_number": null, "onset_of_direct_absorption_at_1_per_μm_eV": 2.67, "onset_above_band_gap_eV": 0.17, "onset_of_direct_absorption_at_10_per_μm_eV": 3.23, "direct_absorption_at_589_nm_per_μm": 0, "efficiency_of_an_ideal_solar_cell_0.5_μm_thick_by_direct_absorption_percent": 8.6}, "ground_state": {"method": "r²SCAN", "program": "dft", "energy_above_hull_meV_per_atom": 14, "magnetic_order": "none"}, "notes_on_the_results": {"notes": ["Every transition is moved up by 0.55 eV, which makes the least direct gap 2.67 eV, as in HSE06. The band gap in HSE06 is 2.50 eV, and without phonons nothing is absorbed between the two.", "The transition across r²SCAN's least direct gap, at Γ, is allowed: its Kane energy 2|p|²/m is 1.17 eV, as a mean over polarisations (3.5 along a, 0.00 along b and 0.00 along c).", "Some polarisation reaches 1 per μm at 2.67 eV, and at 3.15 eV all of them do, a spread of 0.49 eV. By axis, it is first reached at 2.67 eV along a, 3.02 eV along b and 3.15 eV along c.", "Up to 10 eV, the mean ε₂, smoothed by 0.1 eV, has peaks of 8.1 at 4.5 eV, 6.0 at 6.7 eV and 5.2 at 8.4 eV.", "The mean index rises by 0.2097 from 656 to 486 nm, for an Abbe number of 7.2, which doesn't count, since the crystal absorbs at or near those wavelengths.", "Sunlight (AM1.5G) offers 6.2 mA/cm² above the band gap of 2.50 eV, of which a film 500 nm thick on a mirror, with no reflection at its front, absorbs 4.3 by direct transitions. With only the radiative loss of a perfect absorber with that gap, a film's efficiency would be 8.6%."]}, "run_times": {"this_property": ["HSE06 single point with band energies (12 atoms, 48 k-points, bands at 4 k-points): 16 s on 16 vCPUs (AMD EPYC).", "r²SCAN single point with independent-particle optics (12 atoms, 81 k-points, 120 bands, k·p interpolation between the k-points): 80 s on 4 vCPUs (Intel Xeon).", "r²SCAN single point with independent-particle optics (12 atoms, 81 k-points, 1 k-point for the optics, 32 empty bands): 31 s on 4 vCPUs (Intel Xeon).", "Together these used 12 vCPU-minutes."]}}